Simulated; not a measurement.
{"formula": "Ag2AuGa", "space_group": "P4/mmm", "property": "electric field gradients and quadrupole couplings", "method": {"name": "r²SCAN", "program": "dft", "known_error": "These runs use's own PAW data, which differ from the ground state's."}, "notes": ["The gradients are for atoms at rest. Vzz is the tensor's principal value of largest size. A coupling is the size of eQVzz/h, for the isotope's tabulated quadrupole moment Q (Stone, IAEA, INDC(NDS)-0833, 2021).", "Spin–orbit coupling is left out, which can move the gradients at and beside Au. In our tests it moved some heavy elements' by next to nothing, and Bi's in Bi₂Se₃ by over half."], "caution": "Some of these results are doubtful; see the notes after them.", "structure": {"cell": {"a": 3.975, "c": 4.302}, "sites": [["Ag", "2e", 0, 0.5, 0.5], ["Au", "1a", 0, 0, 0], ["Ga", "1c", 0.5, 0.5, 0]], "relaxed_in": "r²SCAN", "starting_structure": "a calculated one from the Alexandria database"}, "values": {"sites": {"Ag": {"Vzz_1e21_V_per_m2": -3.23, "asymmetry": 0.87}, "Au": {"Vzz_1e21_V_per_m2": -10.6, "asymmetry": 0.0, "Vzz_axis": "along c", "isotope": "197Au", "quadrupole_coupling_size_MHz": 141, "highest_NQR_line_MHz": 70.4}, "Ga": {"Vzz_1e21_V_per_m2": null}}}, "ground_state": {"method": "r²SCAN", "program": "dft", "energy_above_hull_meV_per_atom": 73, "magnetic_order": "none"}, "notes_on_the_results": {"notes": ["In 10²¹ V/m², Vzz comes out as +0.11 (asymmetry 0.00) at Ga. That isn't given as a value, since it changes much with the k-points.", "By Löwdin's projections in the DFT code, Au's d orbitals hold 9.69 electrons, and dxy + dx²−y² − (dxz + dyz)/2 − dz² is −0.07, with z along the axis of Vzz. These counts move charge from anions to cations, so they compare only between sites with like neighbours, and to about 0.03 electron. A positive imbalance makes Vzz more positive, but uneven p orbitals, which aren't counted, often outweigh it.", "The gradient at Au is less sure than the known error says. Those of linear gold(I) were 11 to 38% too small, and those of square-planar gold(III) up to 1.9 mm/s off, most of all where the measured one is near zero.", "At Ag, a coarser mesh of k-points may change the gradient by up to a quarter, or by 0.04 × 10²¹ V/m² where it is small.", "Where the asymmetry is near 1, Vzz's sign and axis say little."]}, "run_times": {"this_property": ["r²SCAN single point with electric field gradients (4 atoms, 14,112 k-points): 63 s on 4 vCPUs (Intel Xeon).", "r²SCAN single point with electric field gradients on a coarser k-mesh as a check (4 atoms, 5,780 k-points): 38 s on 4 vCPUs (Intel Xeon).", "r²SCAN single point (4 atoms, 3,136 k-points): 39 s on 4 vCPUs (Intel Xeon).", "Together these used 9.3 vCPU-minutes."]}}